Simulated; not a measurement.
{"subject": "A step of wet etching: the B–F bond of [B(OH)₃–F]⁻, attacked in water by OH⁻, with 3 further water molecules", "context": "The molecule can be a dissolved product of etching. The etchant is met in TMAH, KOH and ammonia baths. Clusters and etchants are crossed systematically, so this needn't be a workable etch, and one step's rate isn't a film's etch rate.", "cluster_smiles": "O[B-:1](O)(O)[F:2]", "etchant_smiles": "[OH-:3]", "numbered_atoms": "1 is the centre, 2 leaves it, and 3 or an atom like it attacks. Protons on N, O, S and halogens are free to move, so the names are of the starting forms.", "total_charge": -2, "method": {"search": "A learned potential (OrbMol-v2), with a correction for the solvent that we fitted to DFT, searched at random for the complexes, intermediates and saddles, with protons passing directly or by way of the other molecules. It kept only paths on which the named etchant breaks the named bond, though a water may bind the centre too, and which leave the cluster's other bonds whole. So an attack by another of the molecules, on another bond or on a capping group may be faster. Most of that search ran on a quicker network that we taught to copy the potential, which then refined the lowest. All structures are closed shells, so no path by way of radicals, or of the solid's own electrons and holes, was searched.", "structures_and_vibrations": "B3LYP-D4 in PySCF, in a C-PCM continuum of water with SMD's radii (but at least 2 Å for metals), then converged the lowest candidates, followed each saddle downhill to both its ends by relaxations in short steps, and gave the vibrations, by differences of its forces. Its basis is def2-SVP on H to F, and def2-TZVP on heavier atoms without the main groups' f functions, with diffuse functions on N, chalcogens and halogens. Every structure, vibration and energy here is from DFT or beyond. ", "energies": "Final energies are single points by PySCF, in the def2-TZVPD basis with density fitting, in SMD's continuum of water at 25 °C, with SMD18's radii for Br and I and at least 2 Å for each metal. Elements past Kr have def2's scalar-relativistic core potentials, and there is no other relativity, no spin–orbit coupling and no counterpoise correction. The second continuum is C-PCM, with 1.2 times the van der Waals radii (1.32 Å for H, and at least 2.4 Å for metals) and no surface tensions. The values in a vacuum are on the same structures. There most ions with two or more negative charges don't bind their last electrons, which only the basis holds in. CCSD(T) is a composite estimate of its basis limit in a vacuum, with ωB97M-V's solvation energy added: Hartree–Fock in quadruple zeta, MP2's correlation extrapolated from triple and quadruple zeta (both by PySCF), and Psi4's DLPNO-CCSD(T) less its local MP2 in triple zeta, with its normal cut-offs, but for a tight one on pairs and looser ones on triples. The bases are jun-cc-pV(n+d)Z for H, B to F and Al to Cl, cc-pwCVnZ for the d block, and aug-cc-pwCVnZ less its highest diffuse shell for the heavier p block, with core potentials from Cu on. The d block's outer cores and the heavier p block's d shells are correlated, and other cores are frozen. On 14 small reactions of ours, the local approximation was 0.014 eV (0.6% of their mean size) from canonical CCSD(T) on average, and at most 0.04 eV (3%), and bound every complex a little too weakly.", "charges_and_bond_orders": "Charges, Wiberg's bond orders (both in intrinsic atomic orbitals) and frontier levels are ωB97M-V's in SMD. Atoms are numbered by their lines in that point's own structure, and angles are in degrees.", "free_energies": "A free energy adds to each method's energy the zero-point and thermal terms of a rigid rotor and harmonic oscillator, with Grimme's free-rotor entropy for soft modes, at 1 mol/L. Each state is the lowest arrangement that was found for it, with no symmetry number or entropy of conformers, so values are for one bond. Changes of conformer and of hydrogen bonds, the moves of protons away from an intermediate's centre or within the reactants' and products' complexes, and a metal's uptake of water are all taken to be fast.", "barriers_and_rates": "The barrier is the largest rise in free energy along the path, from the separate reactants, their complex, or any intermediate that is reached before that rise's top. B3LYP-D4, with estimated thermal terms, judges which minima off the path are so reached. But where such a minimum seemed deep enough to raise the barrier, and its way in lay within about 30 kJ/mol of that top, ωB97M-V at 25 °C settles it for all methods. Every method's barrier is along the path that is lowest by ωB97M-V, which needn't be its own lowest. Rates are Eyring's, with no tunnelling or recrossing. The continuum is that of pure water at 25 °C at every temperature, which is a rough stand-in for a hot or concentrated bath, and its own entropy is counted in the energy. Bringing molecules together costs a gas's entropy here, so a barrier from the separate reactants probably grows too fast with temperature, by roughly 15 kJ/mol in 100 K, and these rates give no reliable activation energy."}, "known_errors": "These calculations missed their check against measurements, in every method. On 31 measured rates of molecules in water, ωB97M-V's barriers are 13 kJ/mol (17%) off on average, which is over a hundredfold in rate. It orders 49 of 53 clearly different pairs of molecules' rates rightly, but its differences are about as far off as the measured ones are large. Against 19 etch rates of Si, Ge and their compounds, each taken as one site's barrier, it's 27 kJ/mol (30%) off, and orders only 16 of 21 clear pairs rightly, so it doesn't predict selectivities. Its 22 activation energies are 30 kJ/mol (51%) too low on average. No molecule tested an oxidation, fluoride's attack on Si, or any bond of Si or Ge but Si–O, and nothing tested HfO₂, ZrO₂, a low-k film or any III–V compound but AlN. For four reactions of fluoroborates, ωB97M-V's barriers are 16 kJ/mol (17%) off on average. Water's own path also runs in such a bath, so a barrier above water's doesn't mean that this etchant slows the step. In our own tests, three new searches in place of the one, with an earlier and less thorough way of following them up, moved 102 barriers by 4 kJ/mol (6%) on average, 13 of them by over 10, and by at most 26. Converging and vibrating the structures again in a triple-zeta basis on every atom moved 21 smaller cases' barriers by 1.2 kJ/mol (1.4%) on average, and by at most 4. The forces leave out the grid's response. Adding it, on a finer grid, moved 34 structures' free energies by 0.3 kJ/mol on average (0.4% of a typical barrier), and by at most 3.", "separate_reactants": {"about": "The zero of every level is the cluster alone at 1 mol/L, and the etchant together with its waters at 1 mol/L, each in the continuum.", "cluster": {"centre": "B2", "centre's_charge": 0.96, "centre's_neighbours": [{"atoms": "B2–F5", "group": "F, which leaves", "length_ang": 1.479, "bond_order": 0.63, "charge": -0.58, "hydrogen_bonds_accepted": 0}, {"atoms": "B2–O1", "group": "OH", "length_ang": 1.46, "bond_order": 0.79, "charge": -0.85, "hydrogen_bonds_accepted": 0, "angle_from_the_leaving_atom": 108}, {"atoms": "B2–O3", "group": "OH", "length_ang": 1.46, "bond_order": 0.79, "charge": -0.85, "hydrogen_bonds_accepted": 0, "angle_from_the_leaving_atom": 109}, {"atoms": "B2–O4", "group": "OH", "length_ang": 1.46, "bond_order": 0.79, "charge": -0.85, "hydrogen_bonds_accepted": 0, "angle_from_the_leaving_atom": 108}], "highest_filled_eV": -10.556, "lowest_empty_eV": 0.784}, "etchant_with_its_waters": {"molecules": "OH⁻ + 3 H₂O", "highest_filled_eV": -9.85}}, "mechanism": "dissociative: the bond breaks before the new group binds", "lowest_path_found": [{"point": "the reactants' complex", "molecules": "BH₃O₃F⁻ + OH⁻ + 3 H₂O", "free_energy_at_25_C_kJ_per_mol": {"ωB97M-V": 34.6, "PBE0-D3(BJ)": 35.8, "r²SCAN-D4": 28.3, "LC-ωPBE-D3(BJ)": 43.8, "CCSD(T)": 38.1, "ωB97M-V in C-PCM": 31.2}, "energy_without_thermal_terms_by_ωB97M-V_kJ_per_mol": -36.5, "centre": "B2", "centre's_charge": 0.93, "centre's_neighbours": [{"atoms": "B2–F5", "group": "F, which leaves", "length_ang": 1.506, "bond_order": 0.6, "charge": -0.55, "hydrogen_bonds_accepted": 1}, {"atoms": "B2–O1", "group": "OH", "length_ang": 1.469, "bond_order": 0.77, "charge": -0.8, "hydrogen_bonds_accepted": 1, "angle_from_the_leaving_atom": 107}, {"atoms": "B2–O3", "group": "OH", "length_ang": 1.436, "bond_order": 0.86, "charge": -0.87, "hydrogen_bonds_accepted": 0, "angle_from_the_leaving_atom": 109}, {"atoms": "B2–O4", "group": "OH", "length_ang": 1.46, "bond_order": 0.81, "charge": -0.84, "hydrogen_bonds_accepted": 0, "angle_from_the_leaving_atom": 107}]}, {"point": "saddle 1", "what": "Between the two ends of its descents, B2–F5 breaks.", "unstable_mode_per_cm": "244i", "that_mode_mostly_changes": ["B2–F5"], "free_energy_at_25_C_kJ_per_mol": {"ωB97M-V": 50.6, "PBE0-D3(BJ)": 51.9, "r²SCAN-D4": 41.8, "LC-ωPBE-D3(BJ)": 59.4, "CCSD(T)": 57.5, "ωB97M-V in C-PCM": 50.1}, "energy_without_thermal_terms_by_ωB97M-V_kJ_per_mol": -10.8, "centre": "B2", "centre's_charge": 0.91, "centre's_neighbours": [{"atoms": "B2–F5", "group": "F, which leaves", "length_ang": 1.956, "bond_order": 0.27, "charge": -0.64, "hydrogen_bonds_accepted": 2}, {"atoms": "B2–O1", "group": "OH", "length_ang": 1.414, "bond_order": 0.89, "charge": -0.79, "hydrogen_bonds_accepted": 0, "angle_from_the_leaving_atom": 99}, {"atoms": "B2–O3", "group": "OH", "length_ang": 1.393, "bond_order": 0.95, "charge": -0.84, "hydrogen_bonds_accepted": 0, "angle_from_the_leaving_atom": 100}, {"atoms": "B2–O4", "group": "OH", "length_ang": 1.4, "bond_order": 0.93, "charge": -0.81, "hydrogen_bonds_accepted": 0, "angle_from_the_leaving_atom": 100}]}, {"point": "intermediate 1", "what": "an intermediate with the bond broken and nothing in its place", "molecules": "BH₃O₃ + F⁻ + OH⁻ + 3 H₂O", "free_energy_at_25_C_kJ_per_mol": {"ωB97M-V": 22.7, "PBE0-D3(BJ)": 14.4, "r²SCAN-D4": 7.9, "LC-ωPBE-D3(BJ)": 27.9, "CCSD(T)": 26.5, "ωB97M-V in C-PCM": 12.0}, "energy_without_thermal_terms_by_ωB97M-V_kJ_per_mol": -45.2, "centre": "B2", "centre's_charge": 0.94, "centre's_neighbours": [{"atoms": "B2–F5", "group": "F, which leaves", "length_ang": 4.784, "bond_order": 0, "charge": -0.74, "hydrogen_bonds_accepted": 3}, {"atoms": "B2–O1", "group": "OH", "length_ang": 1.391, "bond_order": 0.95, "charge": -0.77, "hydrogen_bonds_accepted": 0, "angle_from_the_leaving_atom": 137}, {"atoms": "B2–O3", "group": "OH", "length_ang": 1.355, "bond_order": 1.08, "charge": -0.82, "hydrogen_bonds_accepted": 0, "angle_from_the_leaving_atom": 90}, {"atoms": "B2–O4", "group": "OH", "length_ang": 1.377, "bond_order": 0.98, "charge": -0.78, "hydrogen_bonds_accepted": 1, "angle_from_the_leaving_atom": 47}]}, {"point": "saddle 2", "what": "Between the two ends of its descents, B2–O7 forms and H13 moves from O7 to O6.", "unstable_mode_per_cm": "271i", "that_mode_mostly_changes": ["B2–O7"], "free_energy_at_25_C_kJ_per_mol": {"ωB97M-V": 58.6, "PBE0-D3(BJ)": 56.2, "r²SCAN-D4": 45.7, "LC-ωPBE-D3(BJ)": 66.2, "CCSD(T)": 66.2, "ωB97M-V in C-PCM": 51.9}, "energy_without_thermal_terms_by_ωB97M-V_kJ_per_mol": -14.2, "centre": "B2", "centre's_charge": 0.9, "centre's_neighbours": [{"atoms": "B2–F5", "group": "F, which leaves", "length_ang": 3.516, "bond_order": 0, "charge": -0.74, "hydrogen_bonds_accepted": 3}, {"atoms": "B2–O1", "group": "OH", "length_ang": 1.399, "bond_order": 0.94, "charge": -0.82, "hydrogen_bonds_accepted": 0, "angle_from_the_leaving_atom": 40}, {"atoms": "B2–O3", "group": "OH", "length_ang": 1.407, "bond_order": 0.91, "charge": -0.83, "hydrogen_bonds_accepted": 0, "angle_from_the_leaving_atom": 85}, {"atoms": "B2–O4", "group": "OH", "length_ang": 1.417, "bond_order": 0.89, "charge": -0.79, "hydrogen_bonds_accepted": 0, "angle_from_the_leaving_atom": 151}, {"atoms": "B2–O7", "group": "OH₂", "length_ang": 1.947, "bond_order": 0.31, "charge": -0.75, "hydrogen_bonds_accepted": 0, "angle_from_the_leaving_atom": 97}], "other_changing_bonds": [{"atoms": "O6–H13", "length_ang": 1.436, "bond_order": 0.27}, {"atoms": "O7–H13", "length_ang": 1.066, "bond_order": 0.59}]}, {"point": "the products' complex", "molecules": "BH₄O₄⁻ + F⁻ + 3 H₂O", "free_energy_at_25_C_kJ_per_mol": {"ωB97M-V": 1.2, "PBE0-D3(BJ)": 2.8, "r²SCAN-D4": -0.6, "LC-ωPBE-D3(BJ)": 5.3, "CCSD(T)": 2.8, "ωB97M-V in C-PCM": -2.3}, "energy_without_thermal_terms_by_ωB97M-V_kJ_per_mol": -70.8, "centre": "B2", "centre's_charge": 0.9, "centre's_neighbours": [{"atoms": "B2–F5", "group": "F, which leaves", "length_ang": 4.565, "bond_order": 0, "charge": -0.74, "hydrogen_bonds_accepted": 3}, {"atoms": "B2–O1", "group": "OH", "length_ang": 1.48, "bond_order": 0.79, "charge": -0.84, "hydrogen_bonds_accepted": 0}, {"atoms": "B2–O3", "group": "OH", "length_ang": 1.483, "bond_order": 0.75, "charge": -0.8, "hydrogen_bonds_accepted": 1}, {"atoms": "B2–O4", "group": "OH", "length_ang": 1.473, "bond_order": 0.77, "charge": -0.79, "hydrogen_bonds_accepted": 1}, {"atoms": "B2–O8", "group": "OH", "length_ang": 1.48, "bond_order": 0.76, "charge": -0.8, "hydrogen_bonds_accepted": 1}]}], "barrier": {"at_25_C_kJ_per_mol": {"ωB97M-V": 58.6, "PBE0-D3(BJ)": 56.2, "r²SCAN-D4": 49.9, "LC-ωPBE-D3(BJ)": 66.2, "CCSD(T)": 66.2, "ωB97M-V in C-PCM": 53.0}, "range_over_the_methods_kJ_per_mol": 16.3, "that_range_as_percent_of_ωB97M-V's_barrier": 28, "by_ωB97M-V_it_runs": "from the separate reactants to saddle 2", "its_parts_by_ωB97M-V_kJ_per_mol": {"energy_in_a_vacuum": 231.9, "the_continuum": -246.1, "zero_point_energy": 14.8, "thermal_enthalpy": -6.4, "minus_T_times_entropy": 64.4}, "the_same_rise_by_the_structures'_B3LYP-D4_kJ_per_mol": 49.9}, "rates": [{"celsius": 25, "barrier_by_ωB97M-V_kJ_per_mol": 58.6, "log10_of_the_rate_per_second_with_1_mol_per_L_of_etchant": {"ωB97M-V": 2.5, "PBE0-D3(BJ)": 2.9, "r²SCAN-D4": 4.1, "LC-ωPBE-D3(BJ)": 1.2, "CCSD(T)": 1.2, "ωB97M-V in C-PCM": 3.5}, "log10_of_the_dilute_rate_constant_from_the_separate_reactants_by_ωB97M-V_L_per_mol_s": 2.5}, {"celsius": 80, "barrier_by_ωB97M-V_kJ_per_mol": 70.1, "log10_of_the_rate_per_second_with_1_mol_per_L_of_etchant": {"ωB97M-V": 2.5, "PBE0-D3(BJ)": 2.9, "r²SCAN-D4": 4.4, "LC-ωPBE-D3(BJ)": 1.4, "CCSD(T)": 1.4, "ωB97M-V in C-PCM": 3.5}}], "other_minima": [{"point": "intermediate 2", "what": "an intermediate with the bond broken and nothing in its place", "molecules": "BH₂O₃⁻ + F⁻ + 4 H₂O", "free_energy_at_25_C_kJ_per_mol": {"ωB97M-V": 4.9, "PBE0-D3(BJ)": 0.6, "r²SCAN-D4": -4.2, "LC-ωPBE-D3(BJ)": 10.3, "CCSD(T)": 6.0, "ωB97M-V in C-PCM": -1.1}, "energy_without_thermal_terms_by_ωB97M-V_kJ_per_mol": -60.1, "centre": "B2", "centre's_charge": 0.88, "centre's_neighbours": [{"atoms": "B2–F5", "group": "F, which leaves", "length_ang": 3.5, "bond_order": 0, "charge": -0.72, "hydrogen_bonds_accepted": 3}, {"atoms": "B2–O1", "group": "OH", "length_ang": 1.39, "bond_order": 0.97, "charge": -0.8, "hydrogen_bonds_accepted": 0, "angle_from_the_leaving_atom": 41}, {"atoms": "B2–O3", "group": "OH", "length_ang": 1.411, "bond_order": 0.91, "charge": -0.78, "hydrogen_bonds_accepted": 0, "angle_from_the_leaving_atom": 153}, {"atoms": "B2–O4", "group": "O", "length_ang": 1.338, "bond_order": 1.18, "charge": -0.9, "hydrogen_bonds_accepted": 3, "angle_from_the_leaving_atom": 85}]}], "net_reaction": {"about": "That bond's reaction with the neutral reagent, between separate molecules in the continuum with no explicit water, each at 1 mol/L but for water, which is pure. Against eight measured equilibria, ωB97M-V's net reactions are 28 kJ/mol (109%) too favourable for the four in which HF replaces a borate's OH, and 6 (47%) off on average for the rest. Against the NBS tables (Wagman et al., J. Phys. Chem. Ref. Data 11, Suppl. 2, 1982), ωB97M-V in SMD hydrates a lone HF 14 kJ/mol (43%) too weakly, and a water 4 kJ/mol (16%) too strongly, which by itself makes the side with HF too high.", "smiles": "O + O[B-](O)(O)F >> F + O[B-](O)(O)O", "free_energy_at_25_C_kJ_per_mol": {"ωB97M-V": 56.5, "PBE0-D3(BJ)": 55.5, "r²SCAN-D4": 58.1, "LC-ωPBE-D3(BJ)": 56.6, "CCSD(T)": 54.9, "ωB97M-V in C-PCM": 60.0}, "energy_without_thermal_terms_by_ωB97M-V_kJ_per_mol": 64.0}, "other_saddles_or_held_points": {"about": "These are the structures' own B3LYP-D4 energies, with no thermal terms, above the reactants' complex. None is on the paths above.", "list": [{"between": ["intermediate 2", "intermediate 1"], "is_a_saddle": true, "energy_kJ_per_mol": -21.0, "changing_bonds_ang": ["O–H 1.12", "O–H 1.32"]}, {"between": ["the reactants' complex", "intermediate 2"], "is_a_saddle": true, "energy_kJ_per_mol": 26.1, "changing_bonds_ang": ["B–F 2.01"]}, {"between": ["the products' complex", "intermediate 2"], "is_a_saddle": true, "energy_kJ_per_mol": 26.5, "changing_bonds_ang": ["B–O 2.00"]}]}, "starts_in_the_search": 8974, "doubts": ["With a charge of -2, the continuum's errors are likely to be much larger than usual."], "series": ["B⁻–F, with OH or F on the centre, in which what changes is the number of F groups on the centre", "[B(OH)₃–F]⁻ with each etchant"], "structures_ang": {"the separate cluster": ["O 0.026 0.884 -1.149", "B 0.013 0.022 0.030", "O 0.908 -1.115 -0.163", "O -1.344 -0.437 0.311", "F 0.490 0.807 1.190", "H 0.920 1.207 -1.329", "H 0.916 -1.682 0.620", "H -1.928 0.313 0.489"], "the reactants' complex": ["O 1.143 1.609 0.147", "B 1.300 0.621 1.223", "O 1.733 -0.653 0.721", "O 2.209 1.144 2.238", "F -0.049 0.461 1.873", "O -0.010 0.594 -2.160", "O 0.029 -1.785 -1.078", "O -1.862 -1.231 0.612", "O -2.656 0.723 -1.251", "H 0.783 2.440 0.485", "H 1.110 -1.065 0.063", "H 2.347 0.491 2.937", "H 0.410 1.053 -1.395", "H 0.267 -2.644 -1.453", "H 0.025 -0.374 -1.868", "H -1.329 -0.641 1.181", "H -1.171 -1.562 -0.056", "H -2.518 0.042 -0.553", "H -1.762 0.776 -1.664"], "saddle 1": ["O -1.592 0.447 2.285", "B -0.982 0.518 1.011", "O 0.367 0.865 0.982", "O -1.881 0.899 0.007", "F -0.842 -1.395 0.626", "O 0.812 -1.720 -1.430", "O -0.719 1.733 -2.370", "O 0.636 -2.310 2.553", "O 1.471 0.865 -1.412", "H -0.944 0.229 2.968", "H 0.795 0.892 0.070", "H -1.457 1.161 -0.842", "H 1.166 -0.788 -1.487", "H -0.959 1.148 -3.104", "H 0.215 1.417 -2.063", "H 1.360 -1.673 2.633", "H 0.174 -1.660 -0.676", "H 2.309 1.324 -1.559", "H 0.072 -1.953 1.809"], "intermediate 1": ["O -2.515 -1.976 1.301", "B -1.391 -1.548 0.603", "O -0.160 -1.955 0.996", "O -1.673 -0.715 -0.456", "F 0.445 2.624 -0.853", "O 0.395 0.195 -1.880", "O 1.885 -0.995 -0.090", "O 2.250 1.537 0.773", "O -1.777 2.094 0.408", "H -2.279 -2.546 2.048", "H 0.693 -1.572 0.506", "H -0.888 -0.417 -1.000", "H 0.420 1.138 -1.565", "H 1.060 -0.279 -1.286", "H 2.568 -1.639 -0.323", "H 2.197 0.584 0.487", "H 1.593 1.993 0.188", "H -1.895 1.148 0.204", "H -0.929 2.329 -0.062"], "saddle 2": ["O 0.666 -1.229 1.343", "B 1.246 -1.381 0.079", "O 1.993 -0.353 -0.526", "O 1.727 -2.696 -0.136", "F 0.104 1.163 2.221", "O -1.369 0.873 -1.255", "O -0.300 -1.383 -1.105", "O -2.365 1.076 1.234", "O 0.723 2.081 -0.155", "H 0.475 -0.295 1.628", "H 1.605 0.544 -0.389", "H 2.179 -2.770 -0.988", "H -0.775 -0.433 -1.198", "H -1.785 1.074 -2.106", "H -0.970 -1.974 -0.731", "H -2.115 1.021 0.271", "H -1.484 1.115 1.683", "H 0.518 1.838 0.787", "H -0.072 1.729 -0.655"], "the products' complex": ["O 1.924 2.333 -0.529", "B 0.985 1.220 -0.265", "O -0.372 1.706 0.082", "O 0.895 0.405 -1.488", "F -1.826 -2.319 0.377", "O -0.001 -2.214 -1.516", "O -0.129 -1.457 2.191", "O 1.455 0.368 0.851", "O -2.625 0.123 -0.190", "H 1.994 2.910 0.244", "H -0.366 2.205 0.912", "H -1.810 0.666 -0.078", "H -0.697 -2.274 -0.810", "H -0.776 -1.799 1.520", "H 0.432 -0.817 1.694", "H 2.370 0.089 0.709", "H 0.298 -1.275 -1.493", "H 0.592 0.935 -2.239", "H -2.344 -0.805 0.027"], "intermediate 2": ["O 0.558 -1.674 -0.976", "B 1.039 -1.134 0.211", "O 1.760 -2.087 0.963", "O 0.858 0.125 0.626", "F -0.794 -0.134 -2.597", "O 0.552 1.838 -1.440", "O -2.984 0.126 -1.304", "O 2.005 0.804 2.886", "O -1.761 0.619 1.189", "H 0.048 -1.042 -1.550", "H 2.092 -1.695 1.783", "H 0.715 1.279 -0.633", "H 0.027 1.211 -1.995", "H -2.144 -0.002 -1.843", "H -3.421 -0.738 -1.306", "H 1.579 0.548 2.006", "H 2.904 1.077 2.655", "H -2.225 0.443 0.340", "H -0.807 0.437 0.985"]}, "run_times": ["search by a learned potential (OrbMol-v2) plus a model of solvation, 2 runs (11 to 19 atoms): 298 to 1,015 s each on 16 vCPUs (AMD EPYC).", "convergence of saddles, with the descents to their ends, by B3LYP-D4 in C-PCM water, in PySCF, 5 runs (19 atoms): 303 to 517 s each on 4 vCPUs (AMD EPYC).", "relaxation of the lowest candidates by B3LYP-D4 in C-PCM water, in PySCF, 9 runs (2 to 19 atoms): 12 to 275 s each on 4 vCPUs (AMD EPYC, Intel Xeon).", "vibrations by B3LYP-D4 in C-PCM water, in PySCF, 6 runs (19 atoms): 171 to 356 s each on 16 vCPUs (AMD EPYC, Intel Xeon).", "def2-TZVPD single points in PySCF, in four functionals in SMD water, and in ωB97M-V also in C-PCM and a vacuum, 13 runs (2 to 19 atoms): 11 to 412 s each on 4 vCPUs (AMD EPYC, Intel Xeon).", "search by a learned potential (OrbMol-v2) plus a model of solvation, 4 runs (2 to 9 atoms): 10 to 204 s each on 4 vCPUs (AMD EPYC).", "vibrations by B3LYP-D4 in C-PCM water, in PySCF, 5 runs (2 to 11 atoms): 7 to 102 s each on 4 vCPUs (AMD EPYC)."]}